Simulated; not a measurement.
{"formula": "C7H13ClOPdS", "space_group": "P-1", "property": "band gap under pressure", "method": {"name": "r²SCAN+rVV10, from cells of slightly less and more volume with the shape and atoms relaxed, at 0 K", "program": "dft", "known_error": "In our tests of r²SCAN on nine mostly stiff crystals without moments, the gap's dE/d ln V was on average 1.0 eV from the measured one and its dE/dP 7 meV per GPa, though a soft crystal's error per GPa can be many times that."}, "notes": ["Its molecules, chains or layers are only weakly bound to one another, so the modulus, and any slope per GPa, is rough.", "The remaining notes are on the crystal's structure and ground state.", "In a crystal of molecules, the gap in r²SCAN+rVV10 was typically 35 to 45% narrower than by G₀W₀ in our tests."], "caution": "Some of these results are doubtful; see the notes after them.", "values": {"gap_slope_with_pressure_meV_per_GPa": -51.0, "gap_slope_with_log_volume_eV": 0.71, "least_direct_gap_slope_with_log_volume_eV": 0.75, "hydrostatic_bulk_modulus_GPa": 13.9}, "structure": {"cell": {"a": 4.901, "b": 8.87, "c": 11.18, "alpha": 69.5, "beta": 90.49, "gamma": 81.31}, "sites": [["Pd", "2i", 0.2582, 0.489, 0.117], ["H", "2i", 0.0084, 0.4732, 0.6524], ["H", "2i", 0.0966, 0.8301, 0.3967], ["H", "2i", 0.1206, -0.0066, 0.8157], ["H", "2i", 0.1371, 0.1268, 0.426], ["H", "2i", 0.1997, 0.1655, 0.8469], ["H", "2i", 0.2304, 0.8773, 0.0497], ["H", "2i", 0.1928, 0.1285, 0.2678], ["H", "2i", 0.2244, 0.2342, 0.6124], ["H", "2i", 0.2485, 0.5467, 0.4527], ["H", "2i", 0.2344, 0.6284, 0.781], ["H", "2i", 0.371, 0.9208, 0.1787], ["H", "2i", 0.3866, 0.7657, 0.8394], ["H", "2i", 0.4172, -0.0056, 0.3998], ["C", "2i", 0.0244, 0.2244, 0.6547], ["C", "2i", 0.0524, 0.1232, 0.7973], ["C", "2i", 0.1286, 0.6062, 0.3615], ["C", "2i", 0.2313, 0.8508, 0.1525], ["C", "2i", 0.2928, 0.1164, 0.3589], ["C", "2i", 0.4142, 0.6864, 0.7834], ["C", "2i", 0.4804, 0.2412, 0.343], ["O", "2i", 0.458, 0.7203, 0.5656], ["S", "2i", 0.3774, 0.6352, 0.2352], ["Cl", "2i", 0.1398, 0.315, 0.0106]], "relaxed_in": "r²SCAN+rVV10", "starting_structure": "a measured one from the Crystallography Open Database"}, "ground_state": {"method": "r²SCAN+rVV10", "program": "dft", "energy_above_hull_meV_per_atom": 133, "band_gap_eV": 2.19, "magnetic_order": "none"}, "notes_on_the_results": {"notes": ["With 2% less and more volume (steps of 0.02 in ln V), and the shape and atoms relaxed, the pressure changes by +0.30 and −0.25 GPa, which is a bulk modulus of 13.9 GPa. Each 1% of volume changes a by 0.41%, b by 0.38% and c by 0.18%, and the angles too.", "The r²SCAN+rVV10 gap changes by −14 meV when squeezed and by +14 meV when stretched, so dE/d ln V is 0.71 eV and dE/dP is −51.0 meV per GPa.", "The least direct gap changes by −15 meV when squeezed and by +15 meV when stretched, so its dE/d ln V is 0.75 eV and its dE/dP is −54.0 meV per GPa.", "A slope of under 1 eV in the volume is within the method's error, so even its sign is unsure.", "The remaining notes are on the crystal's structure and ground state.", "Its volume ends 5% smaller than in the measured structure from which it began. The calculation leaves out thermal and zero-point expansion."]}, "run_times": {"this_property": ["r²SCAN+rVV10 relaxation in a fixed cell, 11 runs (48 atoms, 96 k-points): from 22 s (1 step) to 3.3 min (9 steps) on 16 vCPUs, summing to 13 min.", "r²SCAN+rVV10 single point with band energies, 3 runs (48 atoms, 24 k-points): from 11 s to 22 s (both of those: bands at 44 k-points) on 16 vCPUs (Intel Xeon), summing to 52 s.", "Together these used 3.7 vCPU-hours."]}}